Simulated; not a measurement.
{"formula": "Eu2Co(SO4)2(TeO3)2", "space_group": "P-1", "property": "magnetic ground state among collinear orders", "method": {"name": "r²SCAN", "program": "dft", "known_error": "On compounds whose moments are Eu's in our tests, it told rightly whether a magnet has a net moment or is an antiferromagnet in 40 of 65, gave a net moment to 25 of the 51 antiferromagnets, and gave moments to all 6 that have no magnetic order. Its competing phases and elements may have used any of our builds. Put on one zero, their energies agreed within 0.13 meV per atom in nine of ten, but about one magnetic run in fifty ended in another state."}, "notes": ["The moments are spins alone, and a site's is that within a sphere whose radius is about 0.4 of its atom's shortest bond.", "The values with spin–orbit coupling rest on a further run, with no atom moved and the spins started along c. All the others leave it out.", "The polarisation is averaged over about 0.1 eV.", "r²SCAN can make the volume of a compound of divalent Eu 5% too small. It also binds trivalent Eu too weakly, by about 0.6 eV for each Eu atom beyond its usual error, in our test against measurement.", "r²SCAN can choose the wrong magnetic order in a metal."], "caution": "Some of these results are doubtful; see the notes after them.", "values": {"magnetic_order": "ferromagnetic", "kind_of_order_is_decided_in_this_method": false, "net_moment_μB_per_formula_unit": 13.0, "magnetisation_T": 0.52, "site_moments_μB": {"Eu": 6.35}, "spin_polarisation_at_fermi_level_percent": 100, "whole_band_gap_of_the_insulating_spin_eV": 2.28, "with_spin_orbit": {"sizes_of_spin_moments_μB": {"Eu": 6.33}, "net_spin_moment_μB_per_formula_unit": 12.95}, "without_it_on_the_same_k_points": {"sizes_of_spin_moments_μB": {"Eu": 6.35}, "net_spin_moment_μB_per_formula_unit": 13.0}, "list_of_orders": [{"order": "parallel spins", "energy_meV_per_magnetic_atom": 0}, {"order": "spins opposed in none of the Eu–Eu pairs at 3.95 Å, none at 4.32 Å, none at 5.31 Å and all at 7.02 Å", "energy_meV_per_magnetic_atom": 0.4}, {"order": "spins opposed in none of the Eu–Eu pairs at 3.95 Å, none at 4.32 Å, all at 5.31 Å and none at 7.02 Å", "energy_meV_per_magnetic_atom": 0.6}, {"order": "spins opposed in none of the Eu–Eu pairs at 3.95 Å, all at 4.32 Å, none at 5.31 Å and none at 7.02 Å", "energy_meV_per_magnetic_atom": 1.2}, {"order": "spins opposed in all of the Eu–Eu pairs at 3.95 Å, none at 4.32 Å, none at 5.31 Å and none at 7.02 Å", "energy_meV_per_magnetic_atom": 1.2}]}, "structure": {"cell": {"a": 5.306, "b": 7.796, "c": 8.137, "alpha": 66.9, "beta": 72.15, "gamma": 88.69}, "sites": [["Eu", "2i", 0.1211, 0.2548, 0.5144], ["Co", "1a", 0, 0, 0], ["Te", "2i", 0.4665, 0.7414, 0.1391], ["S", "2i", 0.186, 0.7512, 0.7611], ["O", "2i", 0.006, 0.5987, 0.7824], ["O", "2i", 0.0911, 0.7895, 0.936], ["O", "2i", 0.1775, 0.9183, 0.5924], ["O", "2i", 0.2365, 0.9359, 0.1455], ["O", "2i", 0.2631, 0.5881, 0.3861], ["O", "2i", 0.2813, 0.1639, 0.7859], ["O", "2i", 0.5407, 0.2985, 0.2609]], "relaxed_in": "r²SCAN", "starting_structure": "a calculated one from the Materials Project"}, "ground_state": {"method": "r²SCAN", "program": "dft", "energy_above_hull_meV_per_atom": 0}, "notes_on_the_results": {"notes": ["By their coarse meshes of k-points, the list's energies can be several meV off.", "The crystal's relaxation moved far from the starting structure.", "Its Eu has a moment of about 6 μB, which marks it as trivalent, or nearly so. The real trivalent ion has no moment in its ground state, since its orbital moment, which is left out here, cancels its spin. r²SCAN also puts its one empty majority-spin 4f level at or just above the Fermi level, which closes any real gap or makes it far too narrow.", "The magnetic order is undecided, since the lowest states are too close to rank with confidence. One of them has opposed spins and no net moment, and the values are for another.", "This is the lowest state found from 21 collinear starts. The list's distances and energies, per Eu, are from rougher runs with fewer k-points, on the structure relaxed from parallel spins. With the full k-points, and relaxed only where that promised a gain, the best other state lies 0.4 meV per Eu higher. The list leaves out further states, from +1.3 up.", "The ground state's Fermi level lies less than 0.1 eV above a gap of about 0.4 eV, with 1 electron between them for every 21 atoms, and less than 0.1 eV below a gap of about 0.5 eV, with 1 hole between them for every 21 atoms. It is a half-metal, with its gap in the minority spin. r²SCAN puts europium's filled 4f states too high, which often closes a gap, and then makes its magnetic order and spin polarisation unreliable. In that functional the crystal's electrons nearly fill whole bands, so the real one may well be a semiconductor."]}}